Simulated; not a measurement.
{"formula": "RbK2IF8", "space_group": "I-4m2", "property": "band gap", "method": {"name": "HSE06, without phonons or spin–orbit coupling, but for the values that name the coupling", "program": "dft"}, "notes": ["The change that spin–orbit coupling makes to the gap is from HSE06 made self-consistent with it.", "Coordinates of k are in the reciprocal axes of the conventional cell."], "values": {"band_gap_eV": 5.46, "gap_type": "indirect", "valence_top_at": "zone-boundary point k = (0.5, 0.5, 0.5)", "conduction_bottom_at": "zone-boundary point k = (0, 0, 1)", "least_direct_gap_eV": 5.61, "least_direct_gap_at": "zone-boundary point k = (0, 0, 1)", "band_gap_with_spin_orbit_eV": 4.93, "least_direct_gap_with_spin_orbit_eV": 5.06}, "structure": {"cell": {"a": 5.91, "c": 11.932}, "sites": [["Rb", "2a", 0, 0, 0], ["K", "2b", 0, 0, 0.5], ["K", "2c", 0, 0.5, 0.25], ["I", "2d", 0, 0.5, 0.75], ["F", "16j", 0.206, 0.2897, 0.6471]], "relaxed_in": "r²SCAN", "starting_structure": "a calculated one from the Alexandria database"}, "ground_state": {"method": "r²SCAN", "program": "dft", "energy_above_hull_meV_per_atom": 41, "band_gap_eV": 4.58, "band_gap_with_spin_orbit_eV": 4.08, "magnetic_order": "none"}, "notes_on_the_results": {"on_the_method": {"known_error": "In our tests on ten ionic halides to which it gave 4 to 6 eV, HSE06 was 1.1 to 2.6 eV narrower than the measured band gap."}}, "run_times": {"this_property": ["HSE06 single point with band energies, 2 runs (12 atoms): 10 s (16 k-points, bands at 1 k-point) and 21 s (32 k-points, bands at 4 k-points) on 16 vCPUs (Intel Xeon).", "HSE06+SOC single point with band energies (12 atoms, 16 k-points, bands at 1 k-point): 64 s on 16 vCPUs (Intel Xeon).", "Together these used 25 vCPU-minutes."]}}